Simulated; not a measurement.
{"formula": "MnTh2Se5", "space_group": "C2/c", "property": "band gap", "method": {"name": "HSE06, without phonons or spin–orbit coupling, but for the values that name the coupling", "program": "dft", "known_error": "In our tests on eight chalcogenides of divalent manganese, HSE06 missed the measured gap by 0.3 eV on average, and was about 1 eV too narrow in the one oxide."}, "notes": ["That is with the moments along c, and is only an estimate, since a magnet's band edges may be other states in the two methods.", "Coordinates of k are in the reciprocal axes of the conventional cell.", "The remaining notes are on the crystal's structure and ground state.", "r²SCAN+rVV10 can choose the wrong magnetic order, or give one to a crystal that really has none."], "values": {"band_gap_eV": 1.79, "gap_type": "indirect", "valence_top_at": "Γ", "conduction_bottom_at": "zone-boundary point k = (0.5, 0.5, 0)", "least_direct_gap_eV": 2.31, "least_direct_gap_at": "Γ", "band_gap_with_spin_orbit_eV": 1.76}, "structure": {"cell": {"a": 15.727, "b": 6.733, "c": 7.546, "beta": 96.25}, "sites": [["Mn", "4c", 0.25, 0.25, 0], ["Th", "8f", 0.1041, 0.2224, 0.578], ["Se", "4e", 0, 0.0783, 0.25], ["Se", "8f", 0.0881, 0.3774, 0.9296], ["Se", "8f", 0.22, 0.0806, 0.3131]], "relaxed_in": "r²SCAN+rVV10", "starting_structure": "a calculated one from the Alexandria database"}, "ground_state": {"method": "r²SCAN+rVV10", "program": "dft", "energy_above_hull_meV_per_atom": 0, "band_gap_eV": 1.33, "band_gap_with_spin_orbit_eV": 1.3, "magnetic_order": "antiferromagnetic"}, "notes_on_the_results": {"notes": ["The gap with spin–orbit coupling is HSE06's, less the 0.03 eV that the coupling takes from the gap in r²SCAN+rVV10 on this structure."]}, "run_times": {"this_property": ["HSE06 single point with band energies (16 atoms, 18 k-points, bands at 5 k-points, spin-polarised): 89 s on 16 vCPUs (Intel Xeon).", "PBEsol+U single point (16 atoms, 6 k-points, spin-polarised): 11 s on 4 vCPUs (Intel Xeon).", "HSE06 single point (16 atoms, 18 k-points, spin-polarised): 58 s on 16 vCPUs (Intel Xeon).", "Together these used 40 vCPU-minutes."]}}